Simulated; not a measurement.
{"formula": "PbPd2Pa2S6", "space_group": "P-1", "property": "band gap", "method": {"name": "HSE06, without phonons or spin–orbit coupling, but for the values that name the coupling", "program": "dft", "known_error": "In our three tests on gaps that end in an empty f level, HSE06 without spin–orbit coupling lay 0 to 1.1 eV above the measured optical gap."}, "notes": ["HSE06's band edges were sought on its k-mesh, at points where the ground state's bands lie at or near their edges, and where its own levels pointed to a narrower gap. So a place that symmetry doesn't fix is usually taken from those bands, and is only rough.", "The change that spin–orbit coupling makes to the gap is from HSE06 made self-consistent with it.", "Coordinates of k are in the reciprocal axes of the conventional cell.", "The remaining notes are on the crystal's structure and ground state.", "Few compounds of Pa have been made, so a missing competing phase is likelier than usual."], "structure": {"cell": {"a": 6.986, "b": 7.012, "c": 7.353, "alpha": 62.64, "beta": 61.34, "gamma": 61.82}, "sites": [["Pb", "1a", 0, 0, 0], ["Pd", "2i", 0.4425, 0.7947, 0.6406], ["Pa", "2i", 0.3314, 0.3345, 0.0011], ["S", "2i", 0.0906, 0.7027, 0.7614], ["S", "2i", 0.2771, 0.5639, 0.2384], ["S", "2i", 0.4605, 0.0715, 0.7596]], "relaxed_in": "r²SCAN", "starting_structure": "a calculated one from the Alexandria database"}, "values": {"band_gap_eV": 1.55, "gap_type": "indirect", "valence_top_at": "zone-boundary point k = (0.5, 0.5, 0.5)", "conduction_bottom_at": "near k = (0.17, −0.13, 0.35)", "least_direct_gap_eV": 1.66, "least_direct_gap_at": "near k = (0.24, 0.02, −0.04)", "band_gap_with_spin_orbit_eV": 1.43, "least_direct_gap_with_spin_orbit_eV": 1.5}, "ground_state": {"method": "r²SCAN", "program": "dft", "energy_above_hull_meV_per_atom": 33, "band_gap_eV": 0.86, "band_gap_with_spin_orbit_eV": 0.76, "magnetic_order": "none"}, "notes_on_the_results": {"notes": ["The coupling changes the ground state's gap by at most a third, and on average narrows its direct gaps by under a third of the least one, so the bands are taken not to be inverted by it."]}, "run_times": {"this_property": ["HSE06 single point with band energies, 3 runs (11 atoms): from 1.9 min (3×3×3 k-mesh, bands at 10 k-points) to 7.7 min (60 k-points, bands at 9 k-points) on 16 vCPUs (Intel Xeon), summing to 13 min.", "HSE06+SOC single point with band energies (11 atoms, 36 k-points, bands at 5 k-points): 14 min on 16 vCPUs (AMD EPYC).", "Together these used 7.2 vCPU-hours."]}}